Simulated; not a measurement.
{"formula": "YVO2(SeO3)2", "space_group": "Aem2", "property": "electronic permittivity and Born charges", "method": {"name": "HSE06 perturbation theory, with the ions held, on the structure from r²SCAN", "program": "dft", "known_error": "In our tests of HSE06 on 19 crystals without moments, the electronic permittivity was typically 2% from the measured one, and at worst 35% too low."}, "notes": ["The indices and the reflectance, at normal incidence, hold well below the gap and above the vibrations, and the polarisability is by Clausius and Mossotti's relation. A single permittivity is a mean over directions, and the single index and the reflectance follow from the mean electronic permittivity. The principal indices are listed lowest first, and the birefringence is their spread.", "Tensors have x along a and y in the plane of a and b, and a Born tensor is that of the atom at its site's listed position, with a row for each direction of the field. An element's sites are numbered in the structure's order.", "The remaining notes are on the crystal's structure and ground state.", "The gap in r²SCAN is typically 20 to 30% too narrow, by our tests."], "caution": "Some of these results are doubtful; see the notes after them.", "values": {"electronic_permittivity": 4.27, "refractive_index": 2.07, "principal_refractive_indices": [1.877, 1.957, 2.336], "birefringence": 0.459, "reflectance_below_the_gap": 0.121, "electronic_polarisability_Å3_per_formula_unit": 19.2, "electronic_permittivity_tensor": [[3.83, 0, 0], [0, 5.46, 0], [0, 0, 3.52]], "born_charges_e": [{"site": "Y", "mean": 4.06, "tensor": [[4.4, 0.78, 0], [0.07, 3.96, 0], [0, 0, 3.83]]}, {"site": "V", "mean": 6.78, "tensor": [[4.61, -0.5, 0], [-0.34, 11.31, 0], [0, 0, 4.43]]}, {"site": "Se1", "mean": 2.86, "tensor": [[2.41, 0, -0.08], [0, 3.5, 0], [0.12, 0, 2.66]]}, {"site": "Se2", "mean": 3.31, "tensor": [[3.72, 0, 0.64], [0, 3.85, 0], [-0.08, 0, 2.35]]}, {"site": "O1", "mean": -1.62, "tensor": [[-0.63, -0.01, 0], [-0.04, -0.93, 0], [0, 0, -3.29]]}, {"site": "O2", "mean": -2.05, "tensor": [[-3.28, 0, 1.02], [0, -1.75, 0], [0.27, 0, -1.13]]}, {"site": "O3", "mean": -1.83, "tensor": [[-1.7, 0, 0.19], [0, -1.79, 0], [0.8, 0, -2.0]]}, {"site": "O4", "mean": -3.58, "tensor": [[-1.21, 0, -0.04], [0, -8.58, 0], [-0.06, 0, -0.96]]}, {"site": "O5", "mean": -1.83, "tensor": [[-1.64, -0.31, -0.12], [-1.03, -2.02, -0.38], [-0.48, -0.37, -1.84]]}, {"site": "O6", "mean": -2.13, "tensor": [[-2.52, 0.83, -0.92], [0.93, -2.76, 0.93], [-0.38, 0.2, -1.11]]}]}, "structure": {"cell": {"a": 10.58, "b": 7.255, "c": 8.055}, "sites": [["Y", "4a", 0, 0, 0], ["V", "4b", 0.5, 0, 0.0095], ["Se", "4c", 0.2021, 0.25, 0.311], ["Se", "4c", 0.2738, 0.25, 0.8523], ["O", "4b", 0.5, 0, 0.2079], ["O", "4c", 0.1229, 0.25, 0.9269], ["O", "4c", 0.1375, 0.25, 0.5093], ["O", "4c", 0.4664, 0.25, 0.4711], ["O", "8d", 0.1122, 0.0697, 0.2433], ["O", "8d", 0.3242, 0.0626, 0.9665]], "relaxed_in": "r²SCAN", "starting_structure": "a measured one from the Crystallography Open Database"}, "ground_state": {"method": "r²SCAN", "program": "dft", "energy_above_hull_meV_per_atom": 14, "magnetic_order": "none"}, "notes_on_the_results": {"notes": ["Where the gap without exact exchange is narrow or closed, as it is here, HSE06's electronic permittivity can be far off.", "The structure's stability wasn't tested in HSE06. In r²SCAN a vibration at Γ is imaginary, at 415i cm⁻¹."]}, "run_times": {"this_property": ["HSE06 single point (24 atoms, 32 k-points): 54 s on 16 vCPUs (AMD EPYC).", "HSE06 DFPT permittivity and Born charges with their ground state (24 atoms, 32 k-points): 11 min on 32 vCPUs (AMD EPYC).", "Together these used 6.4 vCPU-hours."]}}